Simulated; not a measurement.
{"material": "amorphous Hf₀.₆La₀.₄O₁.₅₄N₀.₁₇ on GaN", "family": "amorphous insulators on GaN and silicon carbide", "design": {"channel": "GaN", "host": "Hf", "guest": "La", "share": 0.4, "nitrogen": 0.1}, "what": "one periodic stack of amorphous Hf₀.₆La₀.₄O₁.₅₄N₀.₁₇ and GaN(0001), with two interfaces", "formula": "Ga120Hf22La15H18N127O65", "method": "Quenched from the melt with the learned potential PET-MAD, and partly relaxed in r²SCAN with the channel's inner planes held. The barriers use this stack's line-up, HSE06 edges for the channel, and dielectric-dependent PBE0 edges for the vibrating glass. The channel is two mirrored halves, whose backs are capped with hydrogen and face each other across a gap.", "check_against_measurements": {"summary": "Barriers for holes were compared with 18 photoemission values from three groups, mostly of simple oxides on GaN. A change of insulator within one group's values was 0.63 eV off, against 1.03 eV for predicting no change, but among the metal oxides alone it was hardly better than predicting no change. Barriers for electrons failed the same check (1.6 eV off, no better than no change), and oxynitrides, the interface's own dipole and the other properties are unchecked.", "properties": {"barrier for holes": {"bar": "missed, with an error in a change of 0.63 eV, where 0.5 was allowed and predicting no change gives 1.03", "least_change_taken_as_resolved": "0.65 eV"}}, "failed": {"barrier for electrons": "an error in a change of 1.63 eV, against a bar of 0.50 and 1.60 for predicting no change"}}, "known_limit": "Against 12 measured cases on GaN and SiC, ten of this method's conduction edges were within about 0.8 eV, as often high as low. MgO's was about 3 eV too low, and that of an oxide of Al and Ti 1.5 eV too high. So a change in the barrier for electrons between insulators was no better than predicting none.", "caveats": ["By our own rule, a cell is partly crystallised if its cations' strongest Bragg peak is over half a perfect crystal's. Glassy ones have 0.15 to 0.4 of it, and some lie between.", "The hybrid's gaps of these glasses can miss those of real films by about 2 eV either way. Silica's is 9.9 eV against a measured 8.9 (Afanas'ev and Stesmans, 2000), and MgO's barriers on GaN are 2.3 eV for holes and 0.1 for electrons, against a measured 1.2 and 2.8 (Supardan and colleagues, 2019)."], "against_photoemission": "This very pair wasn't compared. In the check's HfO₂ on GaN, the barrier for holes is 0.31 eV above the median of 2 series of measurements (whose values span 1.3 eV). Nitrogen moves the valence edge, and this design may miss by another amount.", "quench_ps": 13.8, "partly_crystallised": false, "strongest_bragg_peak_of_the_cations": 0.292, "barriers_ev": {"electrons": 2.426, "holes": -0.74}, "r2scan_gap_at_one_k_point_ev": 0.762, "largest_force_left_ev_angstrom": 0.23, "structure_from_learned_potential": {"lattice_angstrom": [[9.567, 5.524, 0.0], [-9.567, 5.524, 0.0], [0.0, 0.0, 46.023]], "sites_fractional": [["Ga", 0.9997, 0.5013, 0.612], ["Ga", 0.1935, 0.8454, 0.6098], ["Ga", 0.0045, 0.0001, 0.6008], ["Ga", 0.1657, 0.3361, 0.6018], ["Ga", 0.332, 0.6667, 0.6096], ["Ga", 0.3331, 0.1683, 0.6119], ["Ga", 0.5045, 0.4998, 0.6109], ["Ga", 0.6654, 0.8319, 0.608], ["Ga", 0.4818, 0.9901, 0.6102], ["Ga", 0.6664, 0.337, 0.6113], ["Ga", 0.8384, 0.6711, 0.6107], ["Ga", 0.8375, 0.16, 0.6122], ["N", 0.1662, 0.6664, 0.5964], ["N", 0.3367, 0.0137, 0.5923], ["N", 0.1676, 0.1704, 0.5944], ["N", 0.336, 0.5007, 0.5955], ["N", 0.4986, 0.8328, 0.5955], ["N", 0.5, 0.3335, 0.5961], ["N", 0.6694, 0.6673, 0.5954], ["N", 0.8344, 0.9965, 0.5948], ["N", 0.6644, 0.1612, 0.6004], ["N", 0.8355, 0.5023, 0.5965], ["N", 0.0133, 0.8358, 0.5974], ["N", 0.996, 0.332, 0.5959], ["Ga", 0.1661, 0.666, 0.5536], ["Ga", 0.3338, 0.0018, 0.5517], ["Ga", 0.1696, 0.1677, 0.5512], ["Ga", 0.3363, 0.5022, 0.5524], ["Ga", 0.4994, 0.8336, 0.553], ["Ga", 0.5001, 0.333, 0.5539], ["Ga", 0.6669, 0.6661, 0.5532], ["Ga", 0.8314, 0.9999, 0.5519], ["Ga", 0.6655, 0.166, 0.5549], ["Ga", 0.8333, 0.4999, 0.5539], ["Ga", 0.0016, 0.8306, 0.5528], ["Ga", 0.9974, 0.3335, 0.5527], ["N", 0.0, 0.5, 0.5393], ["N", 0.1667, 0.8333, 0.5393], ["N", 0.0, 0.0, 0.5393], ["N", 0.1667, 0.3333, 0.5393], ["N", 0.3333, 0.6667, 0.5393], ["N", 0.3333, 0.1667, 0.5393], ["N", 0.5, 0.5, 0.5393], ["N", 0.6667, 0.8333, 0.5393], ["N", 0.5, 0.0, 0.5393], ["N", 0.6667, 0.3333, 0.5393], ["N", 0.8333, 0.6667, 0.5393], ["N", 0.8333, 0.1667, 0.5393], ["Ga", 0.0, 0.5, 0.4968], ["Ga", 0.1667, 0.8333, 0.4968], ["Ga", 0.0, 0.0, 0.4968], ["Ga", 0.1667, 0.3333, 0.4968], ["Ga", 0.3333, 0.6667, 0.4968], ["Ga", 0.3333, 0.1667, 0.4968], ["Ga", 0.5, 0.5, 0.4968], ["Ga", 0.6667, 0.8333, 0.4968], ["Ga", 0.5, 0.0, 0.4968], ["Ga", 0.6667, 0.3333, 0.4968], ["Ga", 0.8333, 0.6667, 0.4968], ["Ga", 0.8333, 0.1667, 0.4968], ["N", 0.1667, 0.6667, 0.4829], ["N", 0.3333, 1.0, 0.4829], ["N", 0.1667, 0.1667, 0.4829], ["N", 0.3333, 0.5, 0.4829], ["N", 0.5, 0.8333, 0.4829], ["N", 0.5, 0.3333, 0.4829], ["N", 0.6667, 0.6667, 0.4829], ["N", 0.8333, 1.0, 0.4829], ["N", 0.6667, 0.1667, 0.4829], ["N", 0.8333, 0.5, 0.4829], ["N", 0.0, 0.8333, 0.4829], ["N", 1.0, 0.3333, 0.4829], ["Ga", 0.1667, 0.6667, 0.4404], ["Ga", 0.3333, 1.0, 0.4404], ["Ga", 0.1667, 0.1667, 0.4404], ["Ga", 0.3333, 0.5, 0.4404], ["Ga", 0.5, 0.8333, 0.4404], ["Ga", 0.5, 0.3333, 0.4404], ["Ga", 0.6667, 0.6667, 0.4404], ["Ga", 0.8333, 1.0, 0.4404], ["Ga", 0.6667, 0.1667, 0.4404], ["Ga", 0.8333, 0.5, 0.4404], ["Ga", 0.0, 0.8333, 0.4404], ["Ga", 1.0, 0.3333, 0.4404], ["N", 0.0, 0.5, 0.4264], ["N", 0.1667, 0.8333, 0.4264], ["N", 0.0, 0.0, 0.4264], ["N", 0.1667, 0.3333, 0.4264], ["N", 0.3333, 0.6667, 0.4264], ["N", 0.3333, 0.1667, 0.4264], ["N", 0.5, 0.5, 0.4264], ["N", 0.6667, 0.8333, 0.4264], ["N", 0.5, 0.0, 0.4264], ["N", 0.6667, 0.3333, 0.4264], ["N", 0.8333, 0.6667, 0.4264], ["N", 0.8333, 0.1667, 0.4264], ["Ga", 0.0, 0.5, 0.3839], ["Ga", 0.1667, 0.8333, 0.3839], ["Ga", 0.0, 0.0, 0.3839], ["Ga", 0.1667, 0.3333, 0.3839], ["Ga", 0.3333, 0.6667, 0.3839], ["Ga", 0.3333, 0.1667, 0.3839], ["Ga", 0.5, 0.5, 0.3839], ["Ga", 0.6667, 0.8333, 0.3839], ["Ga", 0.5, 0.0, 0.3839], ["Ga", 0.6667, 0.3333, 0.3839], ["Ga", 0.8333, 0.6667, 0.3839], ["Ga", 0.8333, 0.1667, 0.3839], ["N", 0.1667, 0.6667, 0.37], ["N", 0.3333, 1.0, 0.37], ["N", 0.1667, 0.1667, 0.37], ["N", 0.3333, 0.5, 0.37], ["N", 0.5, 0.8333, 0.37], ["N", 0.5, 0.3333, 0.37], ["N", 0.6667, 0.6667, 0.37], ["N", 0.8333, 1.0, 0.37], ["N", 0.6667, 0.1667, 0.37], ["N", 0.8333, 0.5, 0.37], ["N", 0.0, 0.8333, 0.37], ["N", 1.0, 0.3333, 0.37], ["H", 0.3333, 1.0, 0.3478], ["H", 0.1667, 0.1667, 0.3478], ["H", 0.3333, 0.5, 0.3478], ["H", 0.5, 0.8333, 0.3478], ["H", 0.6667, 0.6667, 0.3478], ["H", 0.6667, 0.1667, 0.3478], ["H", 0.8333, 0.5, 0.3478], ["H", 0.0, 0.8333, 0.3478], ["H", 1.0, 0.3333, 0.3478], ["Ga", 0.0003, 0.4963, 0.0017], ["Ga", 0.1663, 0.8307, 0.9994], ["Ga", 0.9986, 0.9972, 0.0079], ["Ga", 0.1664, 0.3324, 0.0005], ["Ga", 0.3335, 0.6653, 0.0006], ["Ga", 0.3346, 0.1658, 0.0014], ["Ga", 0.5, 0.4969, 0.9986], ["Ga", 0.6628, 0.829, 0.0014], ["Ga", 0.4998, 0.9965, 0.0028], ["Ga", 0.6627, 0.3275, 0.0003], ["Ga", 0.8325, 0.6562, 0.9999], ["Ga", 0.834, 0.1646, 0.9978], ["N", 0.1661, 0.6658, 0.0141], ["N", 0.3306, 0.997, 0.0144], ["N", 0.1667, 0.1642, 0.0144], ["N", 0.335, 0.499, 0.0135], ["N", 0.4985, 0.8298, 0.0155], ["N", 0.4993, 0.3318, 0.0144], ["N", 0.6681, 0.6632, 0.0133], ["N", 0.8312, 0.9971, 0.0139], ["N", 0.6682, 0.1639, 0.0137], ["N", 0.8313, 0.4922, 0.0148], ["N", 0.9983, 0.8284, 0.0133], ["N", 0.9986, 0.3287, 0.014], ["Ga", 0.167, 0.6667, 0.0566], ["Ga", 0.3328, 0.9994, 0.0568], ["Ga", 0.1686, 0.1683, 0.0575], ["Ga", 0.3344, 0.5004, 0.0562], ["Ga", 0.4993, 0.8325, 0.0573], ["Ga", 0.5007, 0.334, 0.0566], ["Ga", 0.6666, 0.6655, 0.0561], ["Ga", 0.8312, 0.0002, 0.0572], ["Ga", 0.6676, 0.1671, 0.0563], ["Ga", 0.8329, 0.4986, 0.0568], ["Ga", 0.9999, 0.8306, 0.0571], ["Ga", 0.9995, 0.3324, 0.0564], ["N", 0.0, 0.5, 0.0703], ["N", 0.1667, 0.8333, 0.0703], ["N", 0.0, 0.0, 0.0703], ["N", 0.1667, 0.3333, 0.0703], ["N", 0.3333, 0.6667, 0.0703], ["N", 0.3333, 0.1667, 0.0703], ["N", 0.5, 0.5, 0.0703], ["N", 0.6667, 0.8333, 0.0703], ["N", 0.5, 0.0, 0.0703], ["N", 0.6667, 0.3333, 0.0703], ["N", 0.8333, 0.6667, 0.0703], ["N", 0.8333, 0.1667, 0.0703], ["Ga", 0.0, 0.5, 0.1129], ["Ga", 0.1667, 0.8333, 0.1129], ["Ga", 0.0, 0.0, 0.1129], ["Ga", 0.1667, 0.3333, 0.1129], ["Ga", 0.3333, 0.6667, 0.1129], ["Ga", 0.3333, 0.1667, 0.1129], ["Ga", 0.5, 0.5, 0.1129], ["Ga", 0.6667, 0.8333, 0.1129], ["Ga", 0.5, 0.0, 0.1129], ["Ga", 0.6667, 0.3333, 0.1129], ["Ga", 0.8333, 0.6667, 0.1129], ["Ga", 0.8333, 0.1667, 0.1129], ["N", 0.1667, 0.6667, 0.1268], ["N", 0.3333, 1.0, 0.1268], ["N", 0.1667, 0.1667, 0.1268], ["N", 0.3333, 0.5, 0.1268], ["N", 0.5, 0.8333, 0.1268], ["N", 0.5, 0.3333, 0.1268], ["N", 0.6667, 0.6667, 0.1268], ["N", 0.8333, 1.0, 0.1268], ["N", 0.6667, 0.1667, 0.1268], ["N", 0.8333, 0.5, 0.1268], ["N", 0.0, 0.8333, 0.1268], ["N", 1.0, 0.3333, 0.1268], ["Ga", 0.1667, 0.6667, 0.1693], ["Ga", 0.3333, 1.0, 0.1693], ["Ga", 0.1667, 0.1667, 0.1693], ["Ga", 0.3333, 0.5, 0.1693], ["Ga", 0.5, 0.8333, 0.1693], ["Ga", 0.5, 0.3333, 0.1693], ["Ga", 0.6667, 0.6667, 0.1693], ["Ga", 0.8333, 1.0, 0.1693], ["Ga", 0.6667, 0.1667, 0.1693], ["Ga", 0.8333, 0.5, 0.1693], ["Ga", 0.0, 0.8333, 0.1693], ["Ga", 1.0, 0.3333, 0.1693], ["N", 0.0, 0.5, 0.1832], ["N", 0.1667, 0.8333, 0.1832], ["N", 0.0, 0.0, 0.1832], ["N", 0.1667, 0.3333, 0.1832], ["N", 0.3333, 0.6667, 0.1832], ["N", 0.3333, 0.1667, 0.1832], ["N", 0.5, 0.5, 0.1832], ["N", 0.6667, 0.8333, 0.1832], ["N", 0.5, 0.0, 0.1832], ["N", 0.6667, 0.3333, 0.1832], ["N", 0.8333, 0.6667, 0.1832], ["N", 0.8333, 0.1667, 0.1832], ["Ga", 0.0, 0.5, 0.2257], ["Ga", 0.1667, 0.8333, 0.2257], ["Ga", 0.0, 0.0, 0.2257], ["Ga", 0.1667, 0.3333, 0.2257], ["Ga", 0.3333, 0.6667, 0.2257], ["Ga", 0.3333, 0.1667, 0.2257], ["Ga", 0.5, 0.5, 0.2257], ["Ga", 0.6667, 0.8333, 0.2257], ["Ga", 0.5, 0.0, 0.2257], ["Ga", 0.6667, 0.3333, 0.2257], ["Ga", 0.8333, 0.6667, 0.2257], ["Ga", 0.8333, 0.1667, 0.2257], ["N", 0.1667, 0.6667, 0.2396], ["N", 0.3333, 1.0, 0.2396], ["N", 0.1667, 0.1667, 0.2396], ["N", 0.3333, 0.5, 0.2396], ["N", 0.5, 0.8333, 0.2396], ["N", 0.5, 0.3333, 0.2396], ["N", 0.6667, 0.6667, 0.2396], ["N", 0.8333, 1.0, 0.2396], ["N", 0.6667, 0.1667, 0.2396], ["N", 0.8333, 0.5, 0.2396], ["N", 0.0, 0.8333, 0.2396], ["N", 1.0, 0.3333, 0.2396], ["H", 0.3333, 1.0, 0.2618], ["H", 0.1667, 0.1667, 0.2618], ["H", 0.3333, 0.5, 0.2618], ["H", 0.5, 0.8333, 0.2618], ["H", 0.6667, 0.6667, 0.2618], ["H", 0.6667, 0.1667, 0.2618], ["H", 0.8333, 0.5, 0.2618], ["H", 0.0, 0.8333, 0.2618], ["H", 1.0, 0.3333, 0.2618], ["O", 0.3607, 0.3577, 0.9057], ["O", 0.8521, 0.3253, 0.9094], ["O", 0.1682, 0.3188, 0.9618], ["Hf", 0.1625, 0.3399, 0.7976], ["La", 0.1691, 0.5733, 0.6886], ["La", 0.0743, 0.6543, 0.8097], ["O", 0.9927, 0.5937, 0.7623], ["O", 0.1131, 0.9662, 0.7717], ["Hf", 0.3782, 0.698, 0.7808], ["Hf", 0.9573, 0.922, 0.7988], ["La", 0.8108, 0.2852, 0.6781], ["O", 0.1955, 0.3229, 0.8427], ["O", 0.8953, 0.5416, 0.8544], ["O", 0.1125, 0.0652, 0.8699], ["O", 0.5397, 0.442, 0.7047], ["O", 0.0329, 0.2504, 0.7603], ["O", 0.4247, 0.1417, 0.9079], ["O", 0.8735, 0.1394, 0.6504], ["O", 0.2478, 0.3691, 0.7], ["Hf", 0.7097, 0.8569, 0.8713], ["Hf", 0.6932, 0.4986, 0.8593], ["O", 0.3285, 0.0056, 0.8425], ["N", 0.5102, 0.5056, 0.6522], ["Hf", 0.4028, 0.0479, 0.7984], ["Hf", 0.509, 0.4577, 0.8016], ["Hf", 0.3729, 0.3211, 0.6776], ["O", 0.3345, 0.6423, 0.6494], ["O", 0.6085, 0.004, 0.9126], ["O", 0.0637, 0.9604, 0.7029], ["O", 0.6359, 0.8162, 0.962], ["N", 0.1818, 0.5168, 0.9067], ["O", 0.0109, 0.8112, 0.8235], ["Hf", 0.0063, 0.4697, 0.8769], ["La", 0.7133, 0.693, 0.931], ["Hf", 0.83, 0.4564, 0.9362], ["O", 0.6193, 0.1617, 0.7082], ["O", 0.5329, 0.8142, 0.8517], ["N", 0.2439, 0.5563, 0.7518], ["La", 0.9743, 0.7371, 0.7295], ["Hf", 0.1629, 0.652, 0.9342], ["O", 0.4836, 0.9797, 0.9628], ["O", 0.5103, 0.4845, 0.9588], ["O", 0.8386, 0.6288, 0.9607], ["O", 0.163, 0.7632, 0.7035], ["N", 0.4804, 0.6761, 0.7108], ["La", 0.3065, 0.9887, 0.686], ["O", 0.6723, 0.4616, 0.9104], ["O", 0.8378, 0.1486, 0.959], ["O", 0.7641, 0.7197, 0.7031], ["Hf", 0.37, 0.4898, 0.734], ["O", 0.9435, 0.3094, 0.8505], ["O", 0.8269, 0.811, 0.7669], ["O", 0.844, 0.7021, 0.6499], ["O", 0.3643, 0.5461, 0.8078], ["La", 0.3466, 0.218, 0.857], ["O", 0.6798, 0.3702, 0.6511], ["Hf", 0.9922, 0.1478, 0.8541], ["O", 0.7686, 0.9594, 0.7193], ["O", 0.5033, 0.4795, 0.8475], ["N", 0.5908, 0.0845, 0.8108], ["La", 0.5777, 0.3054, 0.7377], ["La", 0.0164, 0.8361, 0.8709], ["La", 0.877, 0.9432, 0.6761], ["O", 0.7648, 0.6993, 0.8775], ["Hf", 0.4905, 0.3274, 0.9325], ["O", 0.6164, 0.2922, 0.8589], ["O", 0.0417, 0.4267, 0.7989], ["O", 0.0051, 0.4843, 0.6512], ["La", 0.7663, 0.3092, 0.8159], ["La", 0.3589, 0.584, 0.8623], ["O", 0.8677, 0.9233, 0.842], ["O", 0.8181, 0.9253, 0.9111], ["O", 0.3508, 0.189, 0.712], ["O", 0.4558, 0.0689, 0.756], ["Hf", 0.5079, 0.6766, 0.6681], ["O", 0.8093, 0.4919, 0.7057], ["O", 0.303, 0.8134, 0.7948], ["O", 0.0265, 0.129, 0.8091], ["O", 0.3371, 0.8952, 0.6401], ["O", 0.0225, 0.2093, 0.9003], ["O", 0.991, 0.3811, 0.7108], ["O", 0.6615, 0.8404, 0.6485], ["Hf", 0.9954, 0.413, 0.7534], ["O", 0.329, 0.6781, 0.9603], ["O", 0.5525, 0.56, 0.7599], ["O", 0.7861, 0.3013, 0.7634], ["O", 0.7822, 0.0673, 0.8697], ["Hf", 0.5002, 0.8246, 0.9344], ["O", 0.5338, 0.7133, 0.9048], ["La", 0.1412, 0.1351, 0.7384], ["Hf", 0.7119, 0.5399, 0.6762], ["Hf", 0.1883, 0.349, 0.9211], ["O", 0.0063, 0.5055, 0.9613], ["O", 0.3228, 0.832, 0.9142], ["Hf", 0.6679, 0.762, 0.7369], ["O", 0.3497, 0.1644, 0.9611], ["O", 0.9909, 0.6171, 0.9098], ["O", 0.1677, 0.6115, 0.8522], ["O", 0.5672, 0.8257, 0.7665], ["O", 0.1709, 0.8381, 0.9585], ["O", 0.7052, 0.5074, 0.814], ["O", 0.304, 0.3378, 0.7676], ["Hf", 0.3471, 0.9985, 0.9395], ["Hf", 0.82, 0.1174, 0.917], ["N", 0.2953, 0.1523, 0.6513], ["La", 0.6605, 0.0597, 0.7515], ["La", 0.5324, 0.0327, 0.8634], ["N", 0.4378, 0.2534, 0.804], ["O", 0.6557, 0.3249, 0.9596]]}, "structure_after_r2scan": {"lattice_angstrom": [[9.567, 5.524, 0.0], [-9.567, 5.524, 0.0], [0.0, 0.0, 46.023]], "sites_fractional": [["Ga", 0.0006, 0.5015, 0.6106], ["Ga", 0.1961, 0.8482, 0.6104], ["Ga", 0.0058, 0.0014, 0.6019], ["Ga", 0.1663, 0.3376, 0.6034], ["Ga", 0.3313, 0.6679, 0.6106], ["Ga", 0.3409, 0.1726, 0.6129], ["Ga", 0.5061, 0.5015, 0.6117], ["Ga", 0.6642, 0.8319, 0.6088], ["Ga", 0.4832, 0.9914, 0.6103], ["Ga", 0.6707, 0.342, 0.611], ["Ga", 0.8394, 0.6755, 0.6094], ["Ga", 0.8375, 0.1623, 0.6118], ["N", 0.1681, 0.6693, 0.5961], ["N", 0.3384, 0.0158, 0.5925], ["N", 0.1706, 0.1719, 0.5956], ["N", 0.3361, 0.502, 0.5958], ["N", 0.4981, 0.8333, 0.5954], ["N", 0.5042, 0.3376, 0.5959], ["N", 0.669, 0.6691, 0.5951], ["N", 0.8349, 0.9967, 0.5951], ["N", 0.6654, 0.1638, 0.5997], ["N", 0.8384, 0.5071, 0.5955], ["N", 0.0162, 0.8386, 0.5965], ["N", 0.997, 0.3315, 0.5949], ["Ga", 0.1668, 0.6669, 0.5539], ["Ga", 0.3339, 0.0021, 0.5522], ["Ga", 0.17, 0.1682, 0.5523], ["Ga", 0.3363, 0.5024, 0.5532], ["Ga", 0.4992, 0.8335, 0.5534], ["Ga", 0.5005, 0.3337, 0.5542], ["Ga", 0.6663, 0.6662, 0.5535], ["Ga", 0.8314, 0.9995, 0.5526], ["Ga", 0.6651, 0.166, 0.5553], ["Ga", 0.8337, 0.5005, 0.5537], ["Ga", 0.0025, 0.8314, 0.5531], ["Ga", 0.9981, 0.3333, 0.5528], ["N", 0.0, 0.5, 0.5393], ["N", 0.1667, 0.8333, 0.5393], ["N", 0.0, 0.0, 0.5393], ["N", 0.1667, 0.3333, 0.5393], ["N", 0.3333, 0.6667, 0.5393], ["N", 0.3333, 0.1667, 0.5393], ["N", 0.5, 0.5, 0.5393], ["N", 0.6667, 0.8333, 0.5393], ["N", 0.5, 0.0, 0.5393], ["N", 0.6667, 0.3333, 0.5393], ["N", 0.8333, 0.6667, 0.5393], ["N", 0.8333, 0.1667, 0.5393], ["Ga", 0.0, 0.5, 0.4968], ["Ga", 0.1667, 0.8333, 0.4968], ["Ga", 0.0, 0.0, 0.4968], ["Ga", 0.1667, 0.3333, 0.4968], ["Ga", 0.3333, 0.6667, 0.4968], ["Ga", 0.3333, 0.1667, 0.4968], ["Ga", 0.5, 0.5, 0.4968], ["Ga", 0.6667, 0.8333, 0.4968], ["Ga", 0.5, 0.0, 0.4968], ["Ga", 0.6667, 0.3333, 0.4968], ["Ga", 0.8333, 0.6667, 0.4968], ["Ga", 0.8333, 0.1667, 0.4968], ["N", 0.1667, 0.6667, 0.4829], ["N", 0.3333, 1.0, 0.4829], ["N", 0.1667, 0.1667, 0.4829], ["N", 0.3333, 0.5, 0.4829], ["N", 0.5, 0.8333, 0.4829], ["N", 0.5, 0.3333, 0.4829], ["N", 0.6667, 0.6667, 0.4829], ["N", 0.8333, 1.0, 0.4829], ["N", 0.6667, 0.1667, 0.4829], ["N", 0.8333, 0.5, 0.4829], ["N", 0.0, 0.8333, 0.4829], ["N", 1.0, 0.3333, 0.4829], ["Ga", 0.1667, 0.6667, 0.4404], ["Ga", 0.3333, 1.0, 0.4404], ["Ga", 0.1667, 0.1667, 0.4404], ["Ga", 0.3333, 0.5, 0.4404], ["Ga", 0.5, 0.8333, 0.4404], ["Ga", 0.5, 0.3333, 0.4404], ["Ga", 0.6667, 0.6667, 0.4404], ["Ga", 0.8333, 1.0, 0.4404], ["Ga", 0.6667, 0.1667, 0.4404], ["Ga", 0.8333, 0.5, 0.4404], ["Ga", 0.0, 0.8333, 0.4404], ["Ga", 1.0, 0.3333, 0.4404], ["N", 0.0, 0.5, 0.4264], ["N", 0.1667, 0.8333, 0.4264], ["N", 0.0, 0.0, 0.4264], ["N", 0.1667, 0.3333, 0.4264], ["N", 0.3333, 0.6667, 0.4264], ["N", 0.3333, 0.1667, 0.4264], ["N", 0.5, 0.5, 0.4264], ["N", 0.6667, 0.8333, 0.4264], ["N", 0.5, 0.0, 0.4264], ["N", 0.6667, 0.3333, 0.4264], ["N", 0.8333, 0.6667, 0.4264], ["N", 0.8333, 0.1667, 0.4264], ["Ga", 0.0, 0.5, 0.3839], ["Ga", 0.1667, 0.8333, 0.3839], ["Ga", 0.0, 0.0, 0.3839], ["Ga", 0.1667, 0.3333, 0.3839], ["Ga", 0.3333, 0.6667, 0.3839], ["Ga", 0.3333, 0.1667, 0.3839], ["Ga", 0.5, 0.5, 0.3839], ["Ga", 0.6667, 0.8333, 0.3839], ["Ga", 0.5, 0.0, 0.3839], ["Ga", 0.6667, 0.3333, 0.3839], ["Ga", 0.8333, 0.6667, 0.3839], ["Ga", 0.8333, 0.1667, 0.3839], ["N", 0.1667, 0.6667, 0.37], ["N", 0.3333, 1.0, 0.37], ["N", 0.1667, 0.1667, 0.37], ["N", 0.3333, 0.5, 0.37], ["N", 0.5, 0.8333, 0.37], ["N", 0.5, 0.3333, 0.37], ["N", 0.6667, 0.6667, 0.37], ["N", 0.8333, 1.0, 0.37], ["N", 0.6667, 0.1667, 0.37], ["N", 0.8333, 0.5, 0.37], ["N", 0.0, 0.8333, 0.37], ["N", 1.0, 0.3333, 0.37], ["H", 0.3333, 1.0, 0.3478], ["H", 0.1667, 0.1667, 0.3478], ["H", 0.3333, 0.5, 0.3478], ["H", 0.5, 0.8333, 0.3478], ["H", 0.6667, 0.6667, 0.3478], ["H", 0.6667, 0.1667, 0.3478], ["H", 0.8333, 0.5, 0.3478], ["H", 0.0, 0.8333, 0.3478], ["H", 1.0, 0.3333, 0.3478], ["Ga", 0.9985, 0.4973, 0.001], ["Ga", 0.1651, 0.8323, 0.9992], ["Ga", 0.9977, 0.9983, 0.0071], ["Ga", 0.1649, 0.3334, 0.0001], ["Ga", 0.3313, 0.6659, 0.0001], ["Ga", 0.3336, 0.1668, 0.0011], ["Ga", 0.4983, 0.4976, 0.9984], ["Ga", 0.6606, 0.8292, 0.001], ["Ga", 0.4981, 0.9974, 0.0023], ["Ga", 0.6617, 0.3284, 0.9997], ["Ga", 0.8305, 0.6572, 0.9995], ["Ga", 0.8329, 0.1654, 0.9978], ["N", 0.1643, 0.6666, 0.014], ["N", 0.3296, 0.9981, 0.0146], ["N", 0.1657, 0.1652, 0.0144], ["N", 0.3336, 0.5001, 0.0135], ["N", 0.4965, 0.8305, 0.0153], ["N", 0.4986, 0.3328, 0.0144], ["N", 0.6663, 0.6639, 0.0134], ["N", 0.8298, 0.9972, 0.014], ["N", 0.6668, 0.1646, 0.0137], ["N", 0.83, 0.4931, 0.0146], ["N", 0.9969, 0.8294, 0.0134], ["N", 0.9977, 0.3302, 0.014], ["Ga", 0.1667, 0.6667, 0.0562], ["Ga", 0.3327, 0.9996, 0.0566], ["Ga", 0.1685, 0.1684, 0.0572], ["Ga", 0.3342, 0.5006, 0.0559], ["Ga", 0.499, 0.8326, 0.0569], ["Ga", 0.5007, 0.3342, 0.0563], ["Ga", 0.6663, 0.6656, 0.0558], ["Ga", 0.831, 0.0001, 0.0569], ["Ga", 0.6673, 0.1672, 0.056], ["Ga", 0.8327, 0.4986, 0.0564], ["Ga", 0.9997, 0.8308, 0.0568], ["Ga", 0.9994, 0.3329, 0.0561], ["N", 0.0, 0.5, 0.0703], ["N", 0.1667, 0.8333, 0.0703], ["N", 0.0, 0.0, 0.0703], ["N", 0.1667, 0.3333, 0.0703], ["N", 0.3333, 0.6667, 0.0703], ["N", 0.3333, 0.1667, 0.0703], ["N", 0.5, 0.5, 0.0703], ["N", 0.6667, 0.8333, 0.0703], ["N", 0.5, 0.0, 0.0703], ["N", 0.6667, 0.3333, 0.0703], ["N", 0.8333, 0.6667, 0.0703], ["N", 0.8333, 0.1667, 0.0703], ["Ga", 0.0, 0.5, 0.1129], ["Ga", 0.1667, 0.8333, 0.1129], ["Ga", 0.0, 0.0, 0.1129], ["Ga", 0.1667, 0.3333, 0.1129], ["Ga", 0.3333, 0.6667, 0.1129], ["Ga", 0.3333, 0.1667, 0.1129], ["Ga", 0.5, 0.5, 0.1129], ["Ga", 0.6667, 0.8333, 0.1129], ["Ga", 0.5, 0.0, 0.1129], ["Ga", 0.6667, 0.3333, 0.1129], ["Ga", 0.8333, 0.6667, 0.1129], ["Ga", 0.8333, 0.1667, 0.1129], ["N", 0.1667, 0.6667, 0.1268], ["N", 0.3333, 1.0, 0.1268], ["N", 0.1667, 0.1667, 0.1268], ["N", 0.3333, 0.5, 0.1268], ["N", 0.5, 0.8333, 0.1268], ["N", 0.5, 0.3333, 0.1268], ["N", 0.6667, 0.6667, 0.1268], ["N", 0.8333, 1.0, 0.1268], ["N", 0.6667, 0.1667, 0.1268], ["N", 0.8333, 0.5, 0.1268], ["N", 0.0, 0.8333, 0.1268], ["N", 1.0, 0.3333, 0.1268], ["Ga", 0.1667, 0.6667, 0.1693], ["Ga", 0.3333, 1.0, 0.1693], ["Ga", 0.1667, 0.1667, 0.1693], ["Ga", 0.3333, 0.5, 0.1693], ["Ga", 0.5, 0.8333, 0.1693], ["Ga", 0.5, 0.3333, 0.1693], ["Ga", 0.6667, 0.6667, 0.1693], ["Ga", 0.8333, 1.0, 0.1693], ["Ga", 0.6667, 0.1667, 0.1693], ["Ga", 0.8333, 0.5, 0.1693], ["Ga", 0.0, 0.8333, 0.1693], ["Ga", 1.0, 0.3333, 0.1693], ["N", 0.0, 0.5, 0.1832], ["N", 0.1667, 0.8333, 0.1832], ["N", 0.0, 0.0, 0.1832], ["N", 0.1667, 0.3333, 0.1832], ["N", 0.3333, 0.6667, 0.1832], ["N", 0.3333, 0.1667, 0.1832], ["N", 0.5, 0.5, 0.1832], ["N", 0.6667, 0.8333, 0.1832], ["N", 0.5, 0.0, 0.1832], ["N", 0.6667, 0.3333, 0.1832], ["N", 0.8333, 0.6667, 0.1832], ["N", 0.8333, 0.1667, 0.1832], ["Ga", 0.0, 0.5, 0.2257], ["Ga", 0.1667, 0.8333, 0.2257], ["Ga", 0.0, 0.0, 0.2257], ["Ga", 0.1667, 0.3333, 0.2257], ["Ga", 0.3333, 0.6667, 0.2257], ["Ga", 0.3333, 0.1667, 0.2257], ["Ga", 0.5, 0.5, 0.2257], ["Ga", 0.6667, 0.8333, 0.2257], ["Ga", 0.5, 0.0, 0.2257], ["Ga", 0.6667, 0.3333, 0.2257], ["Ga", 0.8333, 0.6667, 0.2257], ["Ga", 0.8333, 0.1667, 0.2257], ["N", 0.1667, 0.6667, 0.2396], ["N", 0.3333, 1.0, 0.2396], ["N", 0.1667, 0.1667, 0.2396], ["N", 0.3333, 0.5, 0.2396], ["N", 0.5, 0.8333, 0.2396], ["N", 0.5, 0.3333, 0.2396], ["N", 0.6667, 0.6667, 0.2396], ["N", 0.8333, 1.0, 0.2396], ["N", 0.6667, 0.1667, 0.2396], ["N", 0.8333, 0.5, 0.2396], ["N", 0.0, 0.8333, 0.2396], ["N", 1.0, 0.3333, 0.2396], ["H", 0.3333, 1.0, 0.2618], ["H", 0.1667, 0.1667, 0.2618], ["H", 0.3333, 0.5, 0.2618], ["H", 0.5, 0.8333, 0.2618], ["H", 0.6667, 0.6667, 0.2618], ["H", 0.6667, 0.1667, 0.2618], ["H", 0.8333, 0.5, 0.2618], ["H", 0.0, 0.8333, 0.2618], ["H", 1.0, 0.3333, 0.2618], ["O", 0.3557, 0.3609, 0.9057], ["O", 0.846, 0.3264, 0.9093], ["O", 0.1672, 0.3205, 0.9617], ["Hf", 0.1475, 0.3454, 0.798], ["La", 0.1474, 0.5896, 0.6881], ["La", 0.0642, 0.6588, 0.8091], ["O", 0.9859, 0.6023, 0.7615], ["O", 0.1016, 0.9742, 0.7695], ["Hf", 0.372, 0.7099, 0.7815], ["Hf", 0.9537, 0.9295, 0.7986], ["La", 0.8099, 0.286, 0.6786], ["O", 0.1892, 0.3253, 0.8424], ["O", 0.8876, 0.5456, 0.8542], ["O", 0.1069, 0.0687, 0.8705], ["O", 0.5822, 0.423, 0.7009], ["O", 0.0212, 0.2563, 0.7606], ["O", 0.4178, 0.1446, 0.9076], ["O", 0.8671, 0.1426, 0.6499], ["O", 0.2584, 0.3736, 0.7013], ["Hf", 0.7037, 0.861, 0.8712], ["Hf", 0.6844, 0.5038, 0.8587], ["O", 0.3353, 0.0226, 0.8413], ["N", 0.5125, 0.5108, 0.6524], ["Hf", 0.4089, 0.0523, 0.798], ["Hf", 0.5031, 0.4621, 0.8005], ["Hf", 0.395, 0.3311, 0.6797], ["O", 0.3247, 0.6388, 0.6502], ["O", 0.6038, 0.0061, 0.9133], ["O", 0.051, 0.977, 0.702], ["O", 0.6301, 0.816, 0.962], ["N", 0.1743, 0.5178, 0.9062], ["O", 0.0182, 0.8285, 0.8236], ["Hf", 0.9986, 0.4707, 0.8754], ["La", 0.7085, 0.6952, 0.9303], ["Hf", 0.8254, 0.4592, 0.9351], ["O", 0.6074, 0.1455, 0.7056], ["O", 0.5281, 0.8191, 0.8518], ["N", 0.234, 0.5674, 0.7527], ["La", 0.9941, 0.7681, 0.7298], ["Hf", 0.157, 0.6527, 0.9333], ["O", 0.4781, 0.9813, 0.9627], ["O", 0.5069, 0.4859, 0.9588], ["O", 0.8346, 0.6325, 0.9605], ["O", 0.1948, 0.7991, 0.7057], ["N", 0.4807, 0.6686, 0.7112], ["La", 0.3611, 0.0108, 0.6894], ["O", 0.6659, 0.4636, 0.9102], ["O", 0.837, 0.1493, 0.9592], ["O", 0.7661, 0.7184, 0.7041], ["Hf", 0.3544, 0.4955, 0.7358], ["O", 0.9351, 0.3097, 0.8499], ["O", 0.8165, 0.8094, 0.7692], ["O", 0.8446, 0.724, 0.6474], ["O", 0.3586, 0.5563, 0.8076], ["La", 0.3405, 0.2217, 0.8578], ["O", 0.7032, 0.387, 0.6495], ["Hf", 0.9856, 0.1501, 0.8538], ["O", 0.763, 0.9552, 0.7203], ["O", 0.4914, 0.4754, 0.8469], ["N", 0.5955, 0.086, 0.8102], ["La", 0.5575, 0.2976, 0.7428], ["La", 0.0062, 0.837, 0.8711], ["La", 0.8648, 0.943, 0.6766], ["O", 0.7552, 0.7009, 0.8774], ["Hf", 0.4853, 0.3295, 0.9323], ["O", 0.6089, 0.298, 0.8584], ["O", 0.0227, 0.4295, 0.7983], ["O", 0.0076, 0.4761, 0.6488], ["La", 0.7522, 0.318, 0.8136], ["La", 0.3536, 0.5866, 0.8616], ["O", 0.8612, 0.9273, 0.8421], ["O", 0.814, 0.9279, 0.9114], ["O", 0.3513, 0.1939, 0.7147], ["O", 0.4538, 0.0551, 0.7552], ["Hf", 0.4983, 0.6725, 0.6686], ["O", 0.8987, 0.562, 0.6965], ["O", 0.2942, 0.821, 0.796], ["O", 0.0172, 0.1342, 0.8091], ["O", 0.341, 0.8963, 0.6401], ["O", 0.0176, 0.2114, 0.9004], ["O", 0.9891, 0.3783, 0.7108], ["O", 0.6462, 0.8404, 0.6485], ["Hf", 0.9878, 0.4221, 0.7529], ["O", 0.3227, 0.6789, 0.9603], ["O", 0.5467, 0.5489, 0.7584], ["O", 0.7757, 0.309, 0.7606], ["O", 0.7769, 0.0703, 0.8707], ["Hf", 0.4949, 0.8256, 0.9342], ["O", 0.5288, 0.7161, 0.9046], ["La", 0.1327, 0.1484, 0.7364], ["Hf", 0.7445, 0.5593, 0.6757], ["Hf", 0.1824, 0.3513, 0.9208], ["O", 0.0004, 0.5066, 0.961], ["O", 0.3181, 0.8331, 0.9142], ["Hf", 0.6657, 0.7568, 0.7378], ["O", 0.3477, 0.1658, 0.9612], ["O", 0.9856, 0.6219, 0.9097], ["O", 0.1593, 0.6083, 0.8511], ["O", 0.5579, 0.8221, 0.7651], ["O", 0.1673, 0.8432, 0.9588], ["O", 0.7019, 0.5266, 0.8143], ["O", 0.294, 0.3454, 0.7705], ["Hf", 0.3426, 0.9997, 0.9389], ["Hf", 0.8162, 0.1196, 0.917], ["N", 0.3297, 0.1685, 0.6526], ["La", 0.6673, 0.0619, 0.7512], ["La", 0.534, 0.0421, 0.8632], ["N", 0.4669, 0.2667, 0.7974], ["O", 0.6534, 0.3266, 0.9594]]}, "definitions": "The barrier for holes is the channel's valence edge less the insulator's, and that for electrons is the insulator's conduction edge less the channel's. By our own rule, the glass's valence edge passes over one filled level for every 20 anions, which in oxides usually puts it 0.2 to 0.7 eV under the highest, and with nitrogen can put it further. Its conduction edge passes over up to as many empty levels that are spread over fewer than ten atoms.", "run_times": ["r²SCAN and HSE06 on the channel's crystal (4 atoms): 11 s on 16 vCPUs (Intel Xeon).", "melt, quench and vibrations of the glass with PET-MAD, 6 runs (95 atoms): 2,082 to 2,188 s each on 4 vCPUs (AMD EPYC).", "r²SCAN relaxation of the glass in the DFT code, 6 runs (95 atoms): 188 to 1,425 s each on 16 vCPUs (AMD EPYC, Intel Xeon).", "levels of the glass in the DFT code, once with HSE06 and twice with dielectric-dependent PBE0, 6 runs (95 atoms): 432 to 1,003 s each on 16 vCPUs (AMD EPYC, Intel Xeon).", "melt and quench of the insulator on the channel with PET-MAD, 10 runs (277 atoms): 626 to 1,708 s each on 16 vCPUs (AMD EPYC, Intel Xeon).", "r²SCAN relaxation of the stack in the DFT code, 10 runs (367 atoms): 410 to 1,575 s each on 16 vCPUs (AMD EPYC, Intel Xeon)."]}